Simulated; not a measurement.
{"formula": "ZnCoO3", "space_group": "C2/c", "property": "a calculation that gave no result", "of": {"calculation": "magnetocrystalline anisotropy", "settings": {"functional": "r2SCAN", "self-consistent": false}}, "method": {"name": "magnetocrystalline anisotropy, for the crystal as relaxed in r²SCAN+U (U = 2.3 eV on Co)", "program": "dft"}, "notes": ["The remaining notes are on the crystal's structure and ground state.", "In our tests on oxides, the gap in r²SCAN with a U missed measured ones by 0.5 eV on average, and was about as often too wide as too narrow.", "r²SCAN+U can choose the wrong magnetic order, or give one to a crystal that really has none."], "structure": {"cell": {"a": 9.436, "b": 8.481, "c": 5.037, "beta": 97.37}, "sites": [["Zn", "8f", 0.1846, 0.0947, 0.3048], ["Co", "4e", 0, 0.411, 0.25], ["Co", "4e", 0, 0.7542, 0.25], ["O", "8f", 0.1018, 0.418, 0.6086], ["O", "8f", 0.1023, 0.2671, 0.0946], ["O", "8f", 0.1272, 0.1075, 0.6535]], "relaxed_in": "r²SCAN+U (U = 2.3 eV on Co)", "starting_structure": "a calculated one from the Materials Project"}, "ground_state": {"method": "r²SCAN+U", "program": "dft", "energy_above_hull_meV_per_atom": 164, "magnetic_order": "antiferromagnetic"}, "notes_on_the_results": {"notes": ["The anisotropy is not settled, since the spins' response to spin–orbit coupling comes out unstable. An unstable response may be the method's fault, or the calculated collinear order may be no minimum.", "The remaining notes are on the crystal's structure and ground state.", "Another structure of this formula, one from the Materials Project in space group P-1, lies 22 meV per atom below the crystal."]}, "run_times": {"this_calculation": ["r²SCAN single point with force-theorem magnetic anisotropy, stopped by an error, 3 runs (20 atoms, 90 k-points, spin-polarised): 61 s to 2.1 min each on 16 vCPUs (AMD EPYC), summing to 4.4 min."]}}